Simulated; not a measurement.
{"formula": "Ag2B2SeS3", "space_group": "C2", "property": "point defect", "of": {"defect": "S on Se's site"}, "method": {"name": "r²SCAN supercell at one k-point, searched from several starting structures in PBEsol, corrected for its size, and set against HSE06's band edges", "program": "VASP 6.6.1, with our DFT code for the band edges and the permittivity, and pydefect 0.10.1 for the correction"}, "notes": ["Charges from +2 to −2 were calculated, in a supercell of 48 atoms whose images lie 9.8 Å apart. There, at one mean-value k-point, away from Γ, VASP relaxed 16 defect structures with PBEsol, and then, with r²SCAN, the best at each charge that the defect held. A relaxation stops, often at its first step in the second functional, once it is predicted to gain under 4 meV more in the first or 8 meV in the second, and that gain is counted. One that runs out of steps may have up to 50 meV left. The size correction (after Kumagai and Oba) uses a static permittivity of 9.3 to 10.5 by axis.", "An electron that might trap itself beside it wasn't sought. Only the nearest neighbours are listed, so longer bonds may be left out. HSE06 often makes so wide a gap too narrow, by a few tenths of an eV or, in the widest, by over 2 eV, so levels may lie further from one edge or both than is given, and one just inside the true gap may be missed. The edges' error also passes into the formation energies of charged states, and of those with a shallow or localised carrier.", "The remaining notes are on the crystal's structure and ground state.", "r²SCAN puts Cu's and Ag's filled d levels too high, so such a compound's gap is typically 0.6 to 1.1 eV too narrow, and can close."], "caution": "Some of these results are doubtful; see the notes after them.", "values": {"host_band_gap_eV": 2.75, "stable_charges": [0, -2], "further_charges_may_be_stable": true, "transition_levels": [{"charges": "0/-2", "above_valence_band_eV": 2.37, "below_conduction_band_eV": 0.37}], "formation_energy_with_fermi_level_at_valence_band_top_eV": {"0": -0.22, "-1": 2.15, "-2": 4.52}, "formation_energy_with_fermi_level_in_mid_gap_eV": -0.22, "growth_for_these_energies": {"favours_the_defect": "most", "chemical_potentials_from_elements_at_0_K_eV": {"S": -0.25, "Se": -0.17}, "in_equilibrium_with": ["the phases into which the crystal would decompose, in its place", "solid Ag₂Se from the Materials Project", "solid B₂S₃ from our own calculations", "solid AgBS₂ (structure by analogy)"]}, "opposite_growth": {"chemical_potentials_from_elements_at_0_K_eV": {"S": -0.58, "Se": -0.11}, "in_equilibrium_with": ["the phases into which the crystal would decompose, in its place", "solid Ag₂Se from the Materials Project", "solid B₂S₃ from our own calculations", "solid BS from our own calculations", "solid Ag₈BSe₆ (structure by analogy)"], "adds_to_formation_energy_eV": 0.4}, "capture_of_a_carrier": {"charge_before": -2, "captures": "hole", "zero_phonon_line_eV": 2.37, "relaxation_energy_eV": 0.41, "mean_phonon_energy_meV": 40, "huang_rhys_factor": null, "classical_barrier_to_nonradiative_capture_eV": 2.31, "emission_peak_if_radiative_eV": 1.95, "emission_width_at_300_K_eV": 0.38}}, "structure": {"cell": {"a": 10.075, "b": 5.472, "c": 5.699, "beta": 121.21}, "sites": [["Ag", "4c", 0.1391, 0, 0.8991], ["B", "4c", 0.1289, 0.463, 0.3893], ["Se", "2a", 0, 0.6348, 0], ["S", "2b", 0, 0.296, 0.5], ["S", "4c", 0.2593, 0.2235, 0.3529]], "relaxed_in": "r²SCAN", "starting_structure": "a guess, made by putting other elements into a known structure and scaling its cell"}, "ground_state": {"method": "r²SCAN", "program": "our DFT code", "energy_above_hull_meV_per_atom": 83, "magnetic_order": "none"}, "notes_on_the_results": {"notes": ["Its formation energy is below zero at every Fermi level, so either the crystal takes up this defect in bulk, or a competing phase that would limit it isn't listed.", "Aligned by the mean electrostatic potential, HSE06's valence-band top lies 0.46 eV below r²SCAN's, and its conduction-band bottom 0.12 eV above r²SCAN's, whose gap is 2.17 eV with the supercell's settings. Unless it is said below, a deep level stays put while those edges move, so its depth changes by that edge's shift.", "The level (0/−2) takes more than one electron at once, but there the charge −1 lies 0.00 eV higher, so near that a negative U isn't shown.", "At a charge of 0, it has 2 B at 2.00 Å and 2 Ag at 2.56 to 2.62 Å, where Se had 2 B at 2.12 Å and 2 Ag at 2.67 Å. At a charge of −2, it has 2 B at 1.89 to 1.93 Å and 1 Ag at 2.51 Å, where Se had 2 B at 2.12 Å and 2 Ag at 2.67 Å (of which 1 Ag is now 2.93 Å away), and lies 0.3 Å off the site, and one B atom has moved 1.3 Å towards the defect's site.", "These energies put the crystal 83 meV per atom above its competing phases of other formulas, so it is taken as level with them, which narrows the chemical potentials' range or fixes them.", "At a charge of −2 the defect can capture a hole from the valence-band top, which frees 2.37 eV. The atoms then move, by 4.7 amu^½ Å in mass-weighted distance, and give 0.41 eV to phonons, so the emission peaks at 1.95 eV. Of that relaxation, 0.05 eV is the correction for the cell's size, mostly for the ions' polarisation beyond it. The motion and its forces are only those within the cell. By the forces that set off that motion, the phonons' mean energy is 40 meV, and so the Huang–Rhys factor is 10. That makes the band 0.30 eV wide at half its height in the cold, and 0.38 eV at 300 K. The two states' parabolas cross 2.3 eV up, which is the classical barrier to capture without light. Any error in HSE06's gap passes into these energies. This capture is at the level (−1/−2), 2.37 eV above the valence-band top and 0.38 eV below the conduction-band bottom. That isn't among the levels above, since the state at a charge of −1 misses being stable by 0.00 eV where it comes nearest. In that state, with one unpaired electron and 56% of the atoms' spin on one B and one Ag, it has 2 B at 1.92 to 1.96 Å and 2 Ag at 2.56 to 2.71 Å, where Se had 2 B at 2.12 Å and 2 Ag at 2.67 Å, and one B atom has moved 1.1 Å towards the defect's site. Stiff modes rule the phonons' mean energy, and far softer ones the atoms' motion, so that Huang–Rhys factor can't be trusted. In our tests in GaN, this method's emission peaks were 0.15 to 0.9 eV too low.", "With the Fermi level less than 0.48 eV below the conduction-band bottom its energy is below zero, so it would form until it had pushed the Fermi level back. No growth is in equilibrium with so unstable a crystal. Its own atoms' chemical potentials are on average 0.08 eV higher than those that are used, and one element's may be many times that, which would shift the formation energies, but not the levels."], "on_the_method": {"known_error": "This sort of defect wasn't checked systematically, but donors' levels deeper than 0.1 eV were 0.4 eV from measured ones on average, and anion vacancies' 0.6 eV; formation energies were 0.5 eV off for Schottky and Frenkel pairs, nearly all in halides, and a like calculation of neutral oxygen vacancies was 0.8 eV off."}}, "run_times": {"this_property": ["Our DFT code, r²SCAN single point (8 atoms, 72 k-points): 8 s on 4 vCPUs (Intel Xeon).", "Our DFT code, HSE06 single point with band energies (8 atoms, 75 k-points, bands at 6 k-points): 50 s on 16 vCPUs (Intel Xeon).", "Our DFT code, r²SCAN single point with band energies (8 atoms, 135 k-points, bands at 4 k-points): 12 s on 4 vCPUs (Intel Xeon).", "Our DFT code, r²SCAN DFPT Γ-point phonons, permittivity and Born charges with their ground state (8 atoms, 120 k-points, further k-points of its own for the field's response): 37 s on 16 vCPUs (AMD EPYC).", "pydefect, finite-size charge corrections, 16 runs: 2 to 3 s each on 4 vCPUs, summing to 36 s.", "Its runs, timed or not, include those on the perfect crystal, and any on an element, but not those behind its hull of competing phases."]}}